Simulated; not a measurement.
{"film": "amorphous InGaZnO₄", "defect": "an oxygen vacancy", "method": "Plane-wave PAW DFT in VASP 6.6.1, with the potentials In_d, Ga_d_GW, Zn, O and H, at 450 eV, in a periodic amorphous cell of about 72 metal atoms, made self-consistent at the one k-point (¼, ¼, ¼). Each run begins with a rough one in PBEsol, which in a charged cell gives a BRMIX warning, as it starts from neutral atoms. Every run is a single point at a structure that r²SCAN relaxed in our DFT code, in a cell that a learned potential had quenched. A defect's structure is a minimum from a search about one site. It needn't be the lowest there, nor its charge the stable one. The cell has one defect for about 100 O, and a uniform background cancels any charge. Its O are matched to the perfect film's by the least movement, which also names any vacant site, and a distance from the defect is from the nearest of that site and its H. r²SCAN and LAK are meta-GGAs, and HSE06 is a screened hybrid. A shift is a core electron's binding energy, as XPS sees it, less its element's mean in the perfect cell. An initial-state shift has no hole, and is that of the depth of r²SCAN's 1s level, for the metals too. A shift with the hole comes from the cost in total energy of taking an electron from one atom's O 1s, In 3d, Ga 2p or Zn 2p shell and out of the cell, while the valence electrons relax, without spin, and the atoms and the other core electrons are held. That cost less the 1s level's depth is set against its mean over eight O, or two atoms of that metal, drawn at random from the perfect cell, and the difference is added to the initial-state shift. A defect's cell is aligned with the perfect one on the levels of the half of the atoms that lie furthest from the defect. The atoms described are any hydroxyl's O, the nearest metal to any H on metal and, where electrons are trapped, the nearby metal or pair of metals whose spheres gain most s electrons in r²SCAN. Beside an H, those must also match the metals that hold the electrons in our DFT code. If that leaves no O or no metal, the most changed one is added, which is that within 4 Å whose 1s level the defect moves most, up or down. In, Ga and Zn count as bonded to O within 2.65, 2.35 and 2.5 Å, and to H within 2.45, 2.2 and 2.25, and H to O within 1.3.", "film's_making": "The film is modelled by 8 cubic, periodic and stoichiometric cells of 168 atoms, with no surface and no hydrogen of their own. A learned potential cooled each from a melt, at 10 K/ps from 1,900 to 700 K, at no pressure. r²SCAN relaxed the cells to zero pressure, though a cube keeps a shear stress of about 1 GPa, and aged them: it put a vacancy (neutral, and +2) or a proton at each O, or a hydride beside each metal atom, relaxed, undid that and relaxed again, and kept any form that was over 0.04 eV lower with no O–O or metal–metal bond. A wider search can still find lower ones. A sputtered or ALD film isn't made so, and its structure may differ.", "known_errors": "An initial-state shift can have the wrong sign beside a defect: in our first 450 or so defects, r²SCAN's hole added 0.4 to 1.0 eV at a hydroxyl, and took 0.3 to 1.0 eV from a metal with trapped electrons, 0.2 ± 0.1 from a hydride's metal and 0.1 ± 0.2 from an O beside a vacancy. Beside a charged defect that was alone, with no free carriers, the shifts would be roughly 0.2 eV higher for each positive charge and lower for each negative one, which can be 100% of them, and that isn't added. The few drawn atoms leave the zero of the shifts with a hole unsure by about 0.04 eV, or 8% of a shift of 0.5 eV. In five defects' cells, a cutoff of 600 eV or four k-points moved r²SCAN's shifts by at most 0.01 eV, or 2% of their mean size. Between gases, such shifts were within about 5% of those of PySCF with all electrons, though each metal had only two or three gases. No larger cell was tried, and no second code has repeated a film.", "lab_check": "Against hydroxyls' measured O 1s shifts in eight crystalline hydroxides and oxyhydroxides, r²SCAN's were 14% (0.16 eV) off on average, mostly too small, which passes our bar of 25%. LAK's and HSE06's were 12% off. In amorphous InGaZnO₄, ZnGa₂O₄ and ZnAl₂O₄, seven separations of O 1s from a metal's line, less the same in that metal's own oxide, were 92% (0.23 eV) off in r²SCAN, which misses that bar, though the sources themselves scatter by 0.1 to 0.3 eV. The shifts of metal–metal bonds in GaSe and InSe had the right sign and were 33% too small, but are too few for a test. No shift at a vacancy or a hydride was checked.", "series": "XPS shifts: oxygen vacancies in amorphous InGaZnO₄", "cell": {"name": "cell 4, site 102", "atoms_with_no_defect": "In24 Ga24 Zn24 O96", "side_Å": 12.96, "film's_density_g/cm³": 5.84}, "charge": "+2", "metals_about_the_vacant_site_in_the_perfect_film": "Ga2Zn", "atoms_within_4_Å_of_the_defect_or_described_below,_by_their_numbers_in_this_cell,_xyz_in_Å": "the vacant site: 0.00 0.00 0.00; O 76: 0.00 -1.49 -0.88; Zn 55: 0.93 -1.30 0.82; Ga 24: -1.71 -0.84 -1.04; O 123: -1.69 0.99 -1.08; Ga 30: -1.34 1.77 0.55; O 85: -1.32 0.65 2.05; O 141: 2.08 -0.03 1.74; O 134: 0.18 2.73 0.69; Zn 65: 1.42 1.81 1.79; O 99: -2.60 -1.22 0.58; O 106: 0.14 -2.70 2.04; Zn 59: -1.57 -2.78 1.18; O 114: 2.62 -2.33 0.55; Ga 32: -2.97 -0.24 2.40; Zn 52: -1.83 2.08 -2.66; In 0: 0.14 -3.48 -1.71; Zn 48: 3.76 -0.72 0.78; O 89: -2.60 -1.57 -2.48", "atoms": [{"line": "O 1s of atom 89", "is": "the most changed O within 4 Å", "neighbours_(and_how_many_O_each_metal_has)": "Ga at 1.85 Å (4 O), Zn at 1.89 Å (3 O), Zn at 1.98 Å (4 O)", "from_the_defect_Å": 3.93, "in_the_perfect_film": "Zn at 1.89 Å (4 O), Zn at 1.91 Å (4 O), In at 2.11 Å (6 O)", "moved_from_there_Å": 0.99, "initial-state_shift_in_r²SCAN_eV": 0.37, "of_which_the_change_from_the_perfect_film_eV": 0.93, "shift_with_the_hole_eV": {"r²SCAN": 0.41, "LAK": 0.43, "HSE06": 0.4}}, {"line": "Zn 2p of atom 59", "is": "the most changed metal within 4 Å", "neighbours": "O at 1.92, 1.94, 1.96 and 2.15 Å; nearest metal In at 2.88 Å", "from_the_defect_Å": 3.4, "in_the_perfect_film": "O at 1.87, 1.90 and 1.91 Å; nearest metal Zn at 2.94 Å", "moved_from_there_Å": 0.29, "initial-state_shift_in_r²SCAN_eV": -0.03, "of_which_the_change_from_the_perfect_film_eV": -0.83, "shift_with_the_hole_eV": {"r²SCAN": -0.12, "LAK": -0.13, "HSE06": -0.13}}], "other_atoms_within_4_Å": {"columns": "the atom (and its neighbours), its distance from the defect in Å, its initial-state shift in r²SCAN, and the change in that from the perfect film, in eV", "rows": ["O 76 (InGaZn, was InGaZn2) 1.74 -0.01 -0.58", "Zn 55 (4 O) 1.80 -0.26 -0.01", "Ga 24 (4 O) 2.17 -0.04 -0.18", "O 123 (Ga2Zn, was Ga2Zn2) 2.24 0.51 -0.10", "Ga 30 (4 O, was 5 O) 2.28 0.04 -0.09", "O 85 (Ga2Zn) 2.53 0.07 -0.29", "O 141 (GaZn3) 2.71 0.14 0.07", "O 134 (InGaZn) 2.82 0.16 0.07", "Zn 65 (4 O) 2.91 -0.30 -0.26", "O 99 (Ga2Zn2, was GaZn2) 2.93 0.32 -0.05", "O 106 (InZn3) 3.38 -0.20 -0.52", "O 114 (InZn3) 3.54 -0.47 -0.36", "Ga 32 (5 O, was 4 O) 3.83 -0.10 -0.13", "Zn 52 (4 O) 3.84 -0.09 -0.13", "In 0 (5 O) 3.88 0.11 -0.19", "Zn 48 (4 O) 3.91 -0.54 -0.18"]}, "initial-state_shifts_in_r²SCAN_of_the_cell's_95_O": {"mean_change_from_the_perfect_film_of_the_9_within_4_Å_eV": -0.09, "greatest_eV": {"here": 1.05, "at_the_same_sites_in_the_perfect_film": 1.13}, "number_over_+0.8_eV": {"here": 2, "at_the_same_sites_in_the_perfect_film": 1}}, "rough_addition_to_the_shifts_beside_the_defect_if_it_were_alone,_with_no_background_or_free_carriers,_as_a_point_charge_in_the_film's_calculated_static_permittivity_eV": 0.39, "mean_seconds_for_one_hole_on_16_vCPUs,_with_the_last_two_starting_from_r²SCAN's_orbitals": {"the start in PBEsol": 314, "r²SCAN": 514, "LAK": 652, "HSE06": 3200}, "run_times": ["r²SCAN ground state, with core levels and field gradients, in VASP, 2 runs (167 to 168 atoms): 531 to 1,881 s each on 16 vCPUs (Intel Xeon).", "single points with a core hole in r²SCAN, then LAK, then HSE06, in VASP, 2 runs (167 atoms): 4,260 to 5,107 s each on 16 vCPUs (AMD EPYC).", "LAK ground state, with core levels and field gradients, in VASP (167 atoms): 1,202 s on 16 vCPUs (AMD EPYC).", "HSE06 ground state, with core levels and field gradients, in VASP (167 atoms): 3,289 s on 16 vCPUs (Intel Xeon)."]}